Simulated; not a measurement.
{"formula": "CaZrV2O8", "space_group": "I-4m2", "property": "Seebeck coefficient against doping and temperature", "of": {"carriers": "holes"}, "method": {"name": "Boltzmann equation at a constant relaxation time, on r²SCAN's bands with spin–orbit coupling", "program": "The DFT code and BoltzTraP2 26.3.1", "known_error": "In our only tests with gaps over 1 eV in r²SCAN, on three oxides and TiCoSb, whose gaps reach 2.2 eV, it fell short of all 14 measured coefficients, typically by a third."}, "notes": ["BoltzTraP2 interpolated the bands from 89 k-points that symmetry leaves distinct, and misses further points near the edges by about 1 meV.", "Each mass is that of one parabolic band with as many holes and the same conductivity or Seebeck coefficient.", "The values without an axis are for grains of all orientations side by side.", "While one sign of carrier conducts, the coefficient depends on how the relaxation time changes with energy, and not on its length. The second set of values has scattering in proportion to the density of states, which in doped crystals missed measurements by more, nearly always falling short, and sometimes had the wrong sign.", "Doping only moves the Fermi level in the static crystal's bands, which is crude at 10²¹ per cm³. Phonon drag and polarons are left out, and whether the crystal can be so doped or so heated isn't calculated.", "The remaining notes are on the crystal's structure and ground state.", "In our tests on thirteen oxides of pentavalent V, the gap in r²SCAN was from 13% narrower than the measured one to 30% wider, and more often wider."], "caution": "Some of these results are doubtful; see the notes after them.", "values": {"net_doping_per_cm3": [1e+18, 1e+19, 1e+20, 1e+21], "seebeck_coefficient_microvolt_per_K": {"300 K": [724, 526, 328, 142], "600 K": [813, 615, 417, 226], "900 K": [863, 665, 467, 272]}, "seebeck_coefficient_with_scattering_by_density_of_states_microvolt_per_K": {"300 K": [689, 491, 294, 105], "600 K": [759, 561, 363, 170], "900 K": [809, 611, 413, 220]}, "seebeck_coefficient_by_axis_microvolt_per_K": {"a": {"300 K": [717, 519, 322, 136], "600 K": [809, 611, 413, 224], "900 K": [863, 665, 467, 273]}, "c": {"300 K": [751, 552, 354, 163], "600 K": [827, 628, 430, 234], "900 K": [862, 664, 466, 268]}}, "conductivity_over_relaxation_time_1e18_per_ohm_m_s": {"300 K": [0.0062, 0.062, 0.63, 6.3], "600 K": [0.0061, 0.061, 0.61, 6.0], "900 K": [0.0056, 0.056, 0.56, 5.5]}, "conductivity_over_relaxation_time_by_axis_1e18_per_ohm_m_s": {"a": {"300 K": [0.0075, 0.075, 0.75, 7.3], "600 K": [0.007, 0.07, 0.69, 6.8], "900 K": [0.0064, 0.064, 0.64, 6.3]}, "c": {"300 K": [0.0037, 0.037, 0.37, 4.3], "600 K": [0.0043, 0.043, 0.43, 4.4], "900 K": [0.0041, 0.041, 0.41, 4.1]}}, "fermi_level_below_the_valence_band_top_eV": {"300 K": [-0.16, -0.1, -0.04, 0.05], "600 K": [-0.36, -0.25, -0.12, 0.01], "900 K": [-0.6, -0.42, -0.24, -0.05]}, "conductivity_mass_in_electron_masses": {"300 K": [4.5, 4.5, 4.5, 4.4], "600 K": [4.7, 4.7, 4.7, 4.7], "900 K": [5.0, 5.0, 5.0, 5.1]}, "seebeck_mass_in_electron_masses": {"300 K": [6.0, 6.0, 5.9, 5.6], "600 K": [5.9, 5.9, 6.0, 6.0], "900 K": [5.8, 5.8, 5.8, 5.8]}, "highest_power_factor_over_relaxation_time_1e10_W_per_m_K2_s": {"300 K": 13, "600 K": 31, "900 K": 41}, "doping_at_that_power_factor_per_cm3": {"300 K": 1e+21, "600 K": 1e+21, "900 K": 1e+21}, "seebeck_coefficient_at_that_power_factor_microvolt_per_K": {"300 K": 142, "600 K": 226, "900 K": 272}, "gap_of_these_bands_eV": 2.89}, "structure": {"cell": {"a": 7.011, "c": 6.143}, "sites": [["Ca", "2a", 0, 0, 0], ["Zr", "2c", 0, 0.5, 0.25], ["V", "2b", 0, 0, 0.5], ["V", "2d", 0, 0.5, 0.75], ["O", "8i", 0.1964, 0, 0.6649], ["O", "8i", 0.3219, 0, 0.0612]], "relaxed_in": "r²SCAN", "starting_structure": "a calculated one from the Materials Project"}, "ground_state": {"method": "r²SCAN", "program": "dft", "energy_above_hull_meV_per_atom": 0, "magnetic_order": "none"}, "notes_on_the_results": {"notes": ["The bands have a gap of 2.89 eV, against a gap of 2.89 eV without spin–orbit coupling.", "Within 0.3 eV of their top, the valence bands have maxima at Γ (one valley), at Γ (one valley, shared by 2 bands, 0.15 eV lower) and at the zone-boundary point k = (0.5, 0, 0.5) (4 valleys, 0.21 eV lower). Here k is in the reciprocal axes of the conventional cell. Valleys with a barrier of under 15 meV between them count as one.", "The highest power factor is sought among the dopings of 10¹⁷ to 10²¹ per cm³ that give the coefficient the carriers' own sign, and leave the Fermi level within 0.5 eV of the gap. At 300, 600 and 900 K it is still rising at one of those limits."]}, "run_times": {"this_property": ["r²SCAN+SOC single point with band energies, 2 runs (12 atoms, 4×4×4 k-mesh): 14 s (bands at 36 k-points) and 27 s (bands at 77 k-points) on 16 vCPUs (AMD EPYC).", "BoltzTraP2, band interpolation and Boltzmann transport (12 atoms, 24 bands, 89 irreducible k-points): 8 s on 4 vCPUs (AMD EPYC).", "BoltzTraP2, band interpolation and search for valleys (12 atoms, 24 bands, 89 irreducible k-points): 3 s on 4 vCPUs (AMD EPYC).", "Together these used 12 vCPU-minutes."]}}